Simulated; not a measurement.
{"formula": "LuCo2Ge2", "space_group": "I4/mmm", "property": "surface energy and work function", "of": {"face": "(0 0 1)", "terminations": ["Lu, with Ge at 1.25 Å beneath it as cut", "Ge, with 2 Co at 1.25 Å beneath it as cut"]}, "method": {"name": "r²SCAN on a slab", "program": "dft", "known_error": "In our r²SCAN tests on four faces of Fe and Ni, work functions were 0.25 to 1.0 eV too low, and Fe's mean surface energy matched measurement; other magnets' are untested."}, "notes": ["The slab was started in the crystal's magnetic order, and no other was tried at the face.", "The surface stress is rough: in our test on one face of a metal, it went from 0.8 to 1.9 N/m with the mesh and the thickness.", "The moments are sizes, for each element's outermost atoms, however deep those lie. Each is within a sphere whose radius is about 0.4 of its atom's shortest bond, so a change in that bond at the face changes the value by that alone.", "The cut breaks 26.4 Lu–Co (3.17 Å), 26.4 Lu–Ge (3.02 Å) and 6.6 Ge–Ge (2.51 Å) bonds per nm², for the two new faces together.", "The slab's two sides differ, so its energy and stress are their means, and any pair of numbers is in the order of the terminations.", "The slab is bare and stoichiometric. A learned potential (PET-OMat) chose its cut and starting positions, from which r²SCAN relaxed it, with its middle held. A reconstruction may have been missed, and no other thickness was tried."], "caution": "The crystal's structure or ground state is in some doubt; see the notes after the results.", "structure": {"cell": {"a": 3.892, "c": 9.997}, "sites": [["Lu", "2a", 0, 0, 0], ["Co", "4d", 0, 0.5, 0.25], ["Ge", "4e", 0, 0, 0.3745]], "relaxed_in": "r²SCAN", "starting_structure": "a calculated one from the Materials Project", "slab": {"atoms": 20, "thickness_A": 20.0, "surface_cell": {"a": 3.89, "b": 3.89, "gamma": 90.0}}}, "values": {"mean_surface_energy_J_per_m2": 1.46, "work_function_eV": [2.93, 4.6], "mean_tensile_surface_stress_averaged_over_directions_N_per_m": 0.0, "outer_atoms_move_out_from_slab_middle_A": [{"Lu": -0.46}, {"Ge": -0.1}], "moment_within_spheres_of_topmost_atoms_μB": [{"Co": 0.87}, {"Co": 0.38}], "their_moment_within_spheres_in_the_crystal_μB": [{"Co": 0.72}, {"Co": 0.72}]}, "ground_state": {"method": "r²SCAN", "program": "dft", "energy_above_hull_meV_per_atom": 0, "magnetic_order": "antiferromagnetic"}, "notes_on_the_results": {"notes": ["Another cut of this face gives 1.5 J/m².", "The remaining notes are on the crystal's structure and ground state.", "DFT often gives a metal weak moments that the real one lacks, so this one's may not be real."]}, "run_times": {"this_property": ["The learned potential PET-OMat, first guess at the structure, which DFT may not use (10 atoms): 8 s on 4 vCPUs (Intel Xeon).", "The learned potential PET-OMat, screening and relaxations of candidate slabs, 3 runs (at most 96 atoms): from 45 s (1 face) to 3.6 min (13 faces) on 16 vCPUs (AMD EPYC), summing to 5.2 min.", "r²SCAN relaxation in a fixed cell, 5 runs (spin-polarised, cell with vacuum): from 92 s (20 atoms, 100 k-points, 4 steps) to 9.8 min (30 atoms, 40 k-points, 9 steps) on 16 vCPUs, summing to 21 min.", "r²SCAN single point, 9 runs (spin-polarised): from 29 s (10 atoms, 1,372 k-points) to 12 min (30 atoms, 84 k-points, cell with vacuum) on 16 vCPUs, summing to 28 min.", "Together these used 14 vCPU-hours.", "These runs were for 5 cuts of its faces together."]}}